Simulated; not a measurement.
{"formula": "IrPd12Pt3", "space_group": "P4/mmm", "property": "orbital make-up of the electronic states", "method": {"name": "r²SCAN, with Löwdin's projections of the states", "program": "our DFT code", "known_error": "In our tests on 61 crystals, our DFT code and VASP agreed within 0.05 eV on a centre and 1 point on a share nine times in ten, but another choice of orbitals often changes a share by 10 to 60% of itself, and typically moves a centre by 0.1 eV, or by 0.3 for an early metal's d and 0.7 for a metal's p."}, "notes": ["Our DFT code projects the states on free atoms' orbitals, made orthogonal by Löwdin's method, and our own script averages over energy, so counts and shares are approximate.", "A shell's centre is the mean energy of the middle 80% of its filled states, over all its element's atoms, and its marks are the means around their 10% and 90% points. Its count includes its share of the bonds, so a formally empty shell has one too.", "Energies are from the Fermi level, and states are counted down to −12 eV. A shell may have gaps between its marks, so its centre is a mean and needn't be a level. Weight in a distant band can pull a mark far out, and the centre too.", "Densities of states are of both spins, and are converged to about 5%, except beside narrow peaks and in dips. Those at the Fermi level are averaged over about 0.1 eV, so beside a steep edge they take in its tail.", "The rest of the states lies in shells that aren't named, such as most elements' outer s, or in no orbital, as between the atoms. Most metals' empty p shells aren't projected on, so their neighbours' counts and shares take in part of that weight.", "These states are calculated without spin–orbit coupling, which would split Ir 5d and Pt 5d.", "The remaining notes are on the crystal's structure and ground state.", "The magnetic orders were compared without spin–orbit coupling, which is strong on Pt, and can change which is lowest."], "caution": "The crystal's structure or ground state is in some doubt; see the notes after the results.", "values": {"filled_shells": {"Ir 5d": {"electrons_per_atom": 7.8, "centre_eV": -2.82, "lower_mark_eV": -5.3, "upper_mark_eV": -0.4}, "Pd 4d": {"electrons_per_atom": 9.2, "centre_eV": -2.77, "lower_mark_eV": -5.1, "upper_mark_eV": -0.6}, "Pt 5d": {"electrons_per_atom": 9.0, "centre_eV": -2.95, "lower_mark_eV": -5.1, "upper_mark_eV": -0.5}}, "states_at_the_fermi_level_per_eV_per_atom": 1.52, "mean_states_per_eV_per_atom_in_ranges_from_the_fermi_level": {"−1.5 to 0 eV": 1.62, "−0.3 to 0 eV": 1.8, "0 to 0.3 eV": 1.21, "0 to 1.5 eV": 0.54}, "shares_at_the_fermi_level_percent": {"Pd 4d": 66, "Pt 5d": 19, "Ir 5d": 10, "the rest": 5}, "states_at_the_fermi_level_per_eV_per_atom_of_its_element": {"Ir 5d": 2.42, "Pd 4d": 1.34, "Pt 5d": 1.56}}, "structure": {"cell": {"a": 3.904, "c": 15.657}, "sites": [["Ir", "1a", 0, 0, 0], ["Pd", "1c", 0.5, 0.5, 0], ["Pd", "1d", 0.5, 0.5, 0.5], ["Pd", "2h", 0.5, 0.5, 0.2487], ["Pd", "4i", 0, 0.5, 0.122], ["Pd", "4i", 0, 0.5, 0.3747], ["Pt", "1b", 0, 0, 0.5], ["Pt", "2g", 0, 0, 0.2486]], "relaxed_in": "r²SCAN", "starting_structure": "a calculated one from the Alexandria database"}, "ground_state": {"method": "r²SCAN", "program": "our DFT code", "energy_above_hull_meV_per_atom": 42, "magnetic_order": "ferromagnetic", "kind_of_order_is_decided_in_this_method": false}, "notes_on_the_results": {"notes": ["Within 1.5 eV of the Fermi level the density of states, per eV and atom and averaged over about 0.1 eV, is highest (1.87) at −0.20 eV. Within 1.5 eV of the Fermi level it is lowest (0.22) at +1.20 eV.", "The remaining notes are on the crystal's structure and ground state.", "The magnetic order is undecided, since the lowest states are too close to rank with confidence. DFT often gives a metal weak moments that the real one lacks, so this one's may not be real.", "Spin–orbit coupling takes the ground state's largest spin moment from 0.62 to 0.17 μB."]}, "run_times": {"this_property": ["Our DFT code, r²SCAN single point with density of states, 2 runs (16 atoms, 1,445-point k-mesh for the density of states, spin-polarised): 93 s (243 k-points) and 3.1 min (784 k-points) on 16 vCPUs (Intel Xeon)."]}}